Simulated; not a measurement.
{"material": "amorphous SiO₂/largely crystalline HfO₂ with an oxide layer of 50% Al and 50% Ca", "family": "dipole layers between amorphous silica and largely crystalline hafnia", "design": {"dopant": "Ca", "codopant": "Al", "share": 50}, "added_cations_1e14_per_cm2": {"Al": 3.63, "Ca": 3.63}, "method": "Learned potentials made this structure. NEP89 quenched the two films, and PET-MAD relaxed them, and then, with every mass set to 25 u, melted the middle of the stack at 5000 K, held it at 3200 K for 4.5 ps, cooled it to 1400 K in 9 ps and then to 100 K, and relaxed it. r²SCAN at 500 eV (PAW, Γ point, dipole correction) then relaxed it for up to 12 steps, towards 0.12 eV/Å. Atoms tagged 0 stayed where the potentials put them, and those tagged 2 moved as one body. The undoped stacks' and crystalline oxides' values were calculated beforehand in the DFT code, with the same PAW files. A threshold shift is the vacuum step of a blank, which is the same stack with a layer of HfO₂, less this stack's.", "check_against_measurements": "This method missed its check: for six elements, differences between mean shifts were 0.32 V off, where 0.25 was allowed and predicting no change gives 0.44. That supports a large change's direction, and not its size. The other quantities are unchecked. Measured with Al alone, in other stacks: +40 mV for each 10¹⁴/cm² (Suarez-Segovia et al., IEEE Electron Device Letters), and +0.12 V for 0.56 nm of its oxide (Zheng et al., IEEE Transactions on Electron Devices, 2022). No measured shift was compared for Ca.", "limits": "There is no silicon channel, gate metal or fixed charge, and the layer was put at the interface by hand. The potentials have no explicit long-range electrostatics. PET-MAD's energies favour large dipoles more than r²SCAN's do, so it probably exaggerates differences between layers. The slab's free faces can set its gap. The melt's height is fixed by an assumed volume for each oxide, which the added thickness mostly repeats.", "note": "This is one small glass. Its step scatters from glass to glass by 0.6 to 1.2 V, depending on the layer, so only the mean of many is a prediction. A state's shares are as the DFT code divides it among the atoms, and another division would give other shares.", "zero_of_the_shifts": "The blank only adds HfO₂ to HfO₂, which should shift nothing, yet its vacuum step lies 0.26 ± 0.05 V from that of the stack with no layer, for an unknown cause. So the zero of these shifts is unsure by about that much, and those from the blank were mostly more negative than the measured ones.", "threshold_shift_of_all_cells_V": {"mean": -0.407, "standard_error": 0.08, "cells": 128, "mean_from_the_stack_with_no_layer": -0.143}, "r2SCAN": {"vacuum_step_hafnia_less_silica_eV": -1.038, "slab_gap_eV": 4.184, "highest_filled_state_shares": {"Si": 0.04, "O": 0.94, "Hf": 0.0, "Ca": 0.01, "Al": 0.01}, "lowest_empty_state_shares": {"Si": 0.0, "O": 0.4, "Hf": 0.6, "Ca": 0.0, "Al": 0.0}, "threshold_shift_V": -0.441, "largest_force_left_eV_per_angstrom": 0.081, "dopants": {"Al": {"effective_coordination_number": 4.28, "oxygen_bond_angstrom": 1.81, "share_of_its_oxygens_on_Si": 0.27, "share_of_its_oxygens_on_Hf": 0.73}, "Ca": {"effective_coordination_number": 4.56, "oxygen_bond_angstrom": 2.288, "share_of_its_oxygens_on_Si": 0.68, "share_of_its_oxygens_on_Hf": 0.42}}, "Si_O_Si_bridges": 41, "oxygens_on_one_Si": 14, "O_O_bonds": 0}, "structure_from_the_learned_potentials": {"cell_angstrom": [10.5, 10.5, 29.0], "elements": "Si O Si O O O O O O Si O O Si O O O Si O O O Si O O O Si O O O O O Si O Si Si Si Si Si Si O O O O O Si Si O O O Si O O Si O Si Si O O Si O Si O O O O Si O O O O O Si O O Hf O O O O O O O O Hf Hf O Hf O O Hf O O O O O O O O O Hf Hf Hf Hf Hf Hf Hf O Hf O O O O O Hf Hf Hf Hf O O O Hf O O O Hf O O O Hf O O O O O Hf Hf O O O O Hf O Hf O O Ca Al O O O Al O O Al Al Ca O O O O O Ca Ca", "tags": "001010011000010001111111000001010000111000110110110101100110010001101110211221221112112121212112221212111221111211212211222211222212122112121221111111111111111111", "positions_angstrom": [[4.132, 8.754, 6.144], [2.688, 8.373, 5.442], [9.486, 0.479, 16.554], [7.721, 10.191, 6.505], [2.956, 0.056, 14.003], [3.812, 10.216, 6.752], [1.936, 1.716, 6.262], [5.005, 4.391, 11.002], [7.006, 0.072, 13.157], [5.612, 3.394, 6.856], [0.353, 2.418, 8.352], [10.269, 0.332, 6.858], [8.254, 7.881, 8.679], [9.609, 2.648, 10.538], [8.756, 3.938, 8.114], [3.432, 5.638, 8.562], [9.342, 2.672, 8.945], [3.725, 2.282, 10.946], [3.945, 9.025, 12.183], [7.269, 3.36, 10.532], [4.513, 8.881, 10.662], [6.571, 5.775, 9.693], [9.15, 4.758, 11.904], [1.457, 6.566, 10.263], [0.407, 1.832, 6.814], [3.043, 1.366, 8.532], [9.001, 9.326, 8.662], [4.945, 4.82, 6.432], [0.233, 7.231, 5.763], [2.337, 0.222, 11.09], [9.237, 6.753, 6.202], [3.628, 7.974, 9.726], [8.638, 3.799, 6.487], [2.546, 6.866, 9.187], [3.883, 5.871, 7.007], [1.753, 7.31, 6.289], [2.579, 9.927, 12.568], [8.859, 6.016, 12.884], [4.671, 10.375, 10.029], [9.83, 2.774, 5.986], [2.514, 5.866, 6.112], [5.71, 3.415, 8.46], [4.133, 6.551, 14.454], [4.457, 3.243, 12.012], [7.04, 8.724, 6.286], [7.246, 6.373, 12.384], [10.355, 7.575, 16.408], [8.46, 1.379, 8.468], [6.093, 4.214, 9.831], [8.946, 10.36, 15.211], [4.424, 7.41, 7.032], [3.178, 5.196, 14.182], [5.634, 8.903, 5.482], [6.929, 6.842, 10.865], [8.539, 3.325, 11.542], [9.16, 6.843, 7.825], [8.917, 5.226, 5.774], [3.417, 0.959, 10.092], [8.28, 7.52, 10.24], [3.354, 1.25, 6.963], [6.888, 8.104, 7.807], [5.191, 3.16, 17.588], [7.098, 3.296, 6.19], [4.581, 2.198, 6.452], [8.854, 0.055, 7.618], [5.571, 2.369, 12.786], [8.164, 2.555, 12.919], [1.863, 7.658, 7.909], [9.738, 7.298, 12.689], [5.891, 8.068, 11.01], [6.853, 1.642, 13.47], [8.114, 7.74, 5.539], [9.066, 1.54, 23.504], [6.476, 1.552, 18.167], [8.171, 5.049, 19.811], [6.257, 1.537, 23.554], [9.066, 5.042, 23.501], [5.097, 8.532, 19.434], [1.327, 3.288, 21.742], [3.822, 8.538, 23.505], [7.945, 6.817, 17.914], [10.429, 8.679, 19.376], [8.478, 6.864, 15.924], [10.361, 10.286, 23.131], [10.4, 1.401, 19.441], [3.716, 10.227, 15.912], [3.817, 1.544, 23.5], [2.903, 8.324, 16.18], [7.694, 1.539, 22.031], [7.843, 1.481, 19.886], [3.858, 6.787, 21.545], [2.93, 1.64, 16.298], [9.072, 8.54, 23.504], [7.269, 5.174, 16.128], [5.25, 5.007, 19.574], [3.814, 5.042, 23.505], [6.256, 5.038, 23.555], [3.852, 3.295, 21.545], [6.684, 5.158, 18.013], [5.111, 6.788, 23.131], [4.096, 6.841, 19.36], [2.445, 5.04, 22.029], [9.165, 3.152, 19.423], [9.168, 6.994, 19.494], [1.291, 8.22, 17.888], [6.577, 3.289, 21.741], [10.364, 6.789, 23.126], [0.289, 3.767, 18.541], [10.137, 1.969, 16.546], [0.153, 10.204, 17.403], [2.627, 1.617, 19.775], [9.103, 3.287, 21.547], [4.049, 3.319, 19.505], [1.402, 1.577, 18.027], [7.694, 5.039, 22.03], [4.032, 10.198, 19.349], [9.106, 10.287, 21.547], [1.007, 5.039, 23.552], [9.016, 5.539, 14.417], [9.186, 10.246, 19.417], [1.006, 1.538, 23.558], [6.263, 8.54, 23.556], [6.58, 10.288, 21.739], [5.106, 3.289, 23.129], [8.179, 0.332, 17.635], [5.462, 9.721, 15.165], [6.582, 6.79, 21.744], [5.114, 10.287, 23.129], [1.33, 10.289, 21.742], [3.856, 10.285, 21.548], [7.981, 8.637, 19.961], [9.106, 6.79, 21.544], [5.205, 1.576, 19.717], [2.449, 8.54, 22.031], [2.443, 1.539, 22.031], [2.599, 8.341, 19.737], [2.604, 6.398, 17.726], [1.333, 6.79, 21.737], [2.513, 10.203, 17.949], [10.357, 3.287, 23.131], [0.41, 6.375, 18.768], [7.698, 8.539, 22.032], [1.013, 8.537, 23.554], [5.076, 0.205, 17.582], [0.187, 8.161, 10.943], [7.241, 9.988, 14.85], [3.567, 4.623, 15.694], [2.665, 5.022, 19.963], [1.677, 5.614, 14.098], [3.774, 6.636, 16.295], [1.299, 9.009, 12.655], [2.629, 3.527, 17.962], [3.7, 3.169, 16.586], [1.567, 5.026, 18.538], [5.581, 8.02, 13.59], [3.62, 4.063, 13.103], [5.116, 6.47, 17.457], [7.487, 8.171, 14.905], [6.943, 1.759, 15.092], [7.758, 3.245, 17.935], [0.884, 7.603, 14.305], [8.534, 3.399, 15.472]]}, "structure_after_r2SCAN": {"cell_angstrom": [10.5, 10.5, 29.0], "elements": "Si O Si O O O O O O Si O O Si O O O Si O O O Si O O O Si O O O O O Si O Si Si Si Si Si Si O O O O O Si Si O O O Si O O Si O Si Si O O Si O Si O O O O Si O O O O O Si O O Hf O O O O O O O O Hf Hf O Hf O O Hf O O O O O O O O O Hf Hf Hf Hf Hf Hf Hf O Hf O O O O O Hf Hf Hf Hf O O O Hf O O O Hf O O O Hf O O O O O Hf Hf O O O O Hf O Hf O O Ca Al O O O Al O O Al Al Ca O O O O O Ca Ca", "tags": "001010011000010001111111000001010000111000110110110101100110010001101110211221221112112121212112221212111221111211212211222211222212122112121221111111111111111111", "positions_angstrom": [[4.132, 8.754, 6.144], [2.688, 8.373, 5.442], [8.842, 0.441, 16.417], [7.721, 10.191, 6.505], [2.59, 0.113, 13.846], [3.812, 10.216, 6.752], [1.936, 1.716, 6.262], [4.747, 4.43, 10.901], [6.484, 0.142, 13.033], [5.612, 3.394, 6.856], [0.353, 2.418, 8.352], [10.269, 0.332, 6.858], [8.254, 7.881, 8.679], [9.444, 2.631, 10.552], [8.756, 3.938, 8.114], [3.432, 5.638, 8.562], [9.342, 2.672, 8.945], [3.465, 2.286, 10.957], [3.686, 8.977, 12.132], [7.084, 3.433, 10.594], [4.41, 8.912, 10.672], [6.391, 5.815, 9.646], [9.033, 4.679, 11.972], [1.494, 6.541, 10.288], [0.407, 1.832, 6.814], [3.043, 1.366, 8.532], [9.001, 9.326, 8.662], [4.945, 4.82, 6.432], [0.233, 7.231, 5.763], [2.149, 0.162, 10.956], [9.237, 6.753, 6.202], [3.634, 8.0, 9.65], [8.638, 3.799, 6.487], [2.546, 6.866, 9.187], [3.883, 5.871, 7.007], [1.753, 7.31, 6.289], [2.306, 9.893, 12.443], [8.6, 5.94, 12.887], [4.588, 10.426, 10.113], [9.83, 2.774, 5.986], [2.514, 5.866, 6.112], [5.71, 3.415, 8.46], [3.53, 6.534, 14.385], [4.134, 3.354, 11.946], [7.04, 8.724, 6.286], [7.019, 6.239, 12.303], [9.747, 7.58, 16.312], [8.46, 1.379, 8.468], [5.937, 4.253, 9.832], [8.39, 10.279, 15.066], [4.424, 7.41, 7.032], [2.58, 5.204, 14.026], [5.634, 8.903, 5.482], [6.776, 6.854, 10.83], [8.357, 3.284, 11.567], [9.16, 6.843, 7.825], [8.917, 5.226, 5.774], [3.292, 0.956, 10.091], [8.163, 7.493, 10.226], [3.354, 1.25, 6.963], [6.888, 8.104, 7.807], [4.484, 3.143, 17.43], [7.098, 3.296, 6.19], [4.581, 2.198, 6.452], [8.854, 0.055, 7.618], [5.259, 2.604, 12.817], [7.872, 2.497, 12.909], [1.863, 7.658, 7.909], [9.411, 7.267, 12.688], [5.78, 8.103, 11.068], [6.465, 1.7, 13.415], [8.114, 7.74, 5.539], [8.312, 1.519, 23.356], [5.79, 1.553, 18.005], [7.433, 5.04, 19.663], [5.503, 1.517, 23.406], [8.313, 5.022, 23.354], [4.372, 8.5, 19.318], [0.573, 3.268, 21.595], [3.068, 8.518, 23.357], [7.271, 6.814, 17.762], [9.707, 8.677, 19.274], [7.908, 6.851, 15.818], [9.607, 10.266, 22.983], [9.681, 1.401, 19.282], [3.18, 10.184, 15.773], [3.063, 1.524, 23.352], [2.28, 8.327, 16.014], [6.94, 1.519, 21.883], [7.109, 1.461, 19.729], [3.104, 6.767, 21.398], [2.302, 1.568, 16.178], [8.319, 8.52, 23.357], [6.618, 5.19, 15.976], [4.532, 4.98, 19.43], [3.06, 5.022, 23.358], [5.502, 5.017, 23.408], [3.098, 3.275, 21.397], [5.995, 5.163, 17.848], [4.357, 6.768, 22.983], [3.379, 6.804, 19.238], [1.692, 5.02, 21.881], [8.457, 3.145, 19.28], [8.453, 6.984, 19.366], [0.592, 8.229, 17.823], [5.823, 3.269, 21.594], [9.61, 6.768, 22.979], [-0.485, 3.83, 18.361], [9.531, 1.914, 16.423], [-0.512, 10.165, 17.297], [1.905, 1.602, 19.641], [8.349, 3.267, 21.4], [3.33, 3.304, 19.356], [0.731, 1.497, 17.88], [6.94, 5.019, 21.883], [3.355, 10.184, 19.23], [8.352, 10.267, 21.399], [0.254, 5.019, 23.404], [8.582, 5.491, 14.431], [8.462, 10.239, 19.285], [0.253, 1.518, 23.41], [5.509, 8.52, 23.409], [5.826, 10.268, 21.591], [4.352, 3.269, 22.981], [7.519, 0.33, 17.469], [4.937, 9.632, 15.05], [5.828, 6.77, 21.596], [4.36, 10.267, 22.981], [0.576, 10.269, 21.595], [3.103, 10.265, 21.4], [7.253, 8.627, 19.804], [8.353, 6.77, 21.397], [4.488, 1.568, 19.555], [1.695, 8.52, 21.883], [1.689, 1.519, 21.884], [1.876, 8.307, 19.623], [1.905, 6.387, 17.578], [0.579, 6.77, 21.589], [1.847, 10.167, 17.842], [9.603, 3.267, 22.983], [-0.282, 6.387, 18.671], [6.945, 8.519, 21.884], [0.26, 8.517, 23.406], [4.434, 0.156, 17.452], [0.014, 7.959, 10.927], [6.683, 9.947, 14.679], [2.853, 4.579, 15.534], [1.93, 4.999, 19.808], [1.096, 5.668, 13.877], [3.092, 6.632, 16.181], [1.04, 8.959, 12.548], [1.896, 3.495, 17.805], [2.985, 3.136, 16.441], [0.841, 5.023, 18.382], [5.11, 7.804, 13.545], [3.155, 4.172, 12.913], [4.427, 6.458, 17.333], [6.978, 8.127, 14.721], [6.48, 1.744, 15.042], [7.074, 3.237, 17.777], [0.452, 7.718, 14.299], [7.994, 3.422, 15.469]]}, "run_times": ["melt and quench of 2 cells with the learned potential PET-MAD, 64 runs (162 atoms): 1,917 to 4,628 s each on 4 vCPUs (AMD EPYC, Intel Xeon).", "r²SCAN relaxation, 128 runs (162 atoms): 103 to 1,247 s each on 16 vCPUs (AMD EPYC, Intel Xeon).", "HSE06 single point, 4 runs (162 atoms): 404 to 486 s each on 16 vCPUs (AMD EPYC)."]}